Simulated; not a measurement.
{"formula": "FeRu2Ir3", "space_group": "P2_1/m", "property": "orbital make-up of the electronic states", "method": {"name": "r²SCAN, with Löwdin's projections of the states", "program": "our DFT code", "known_error": "In our tests on 61 crystals, our DFT code and VASP agreed within 0.05 eV on a centre and 1 point on a share nine times in ten, but another choice of orbitals often changes a share by 10 to 60% of itself, and typically moves a centre by 0.1 eV, or by 0.3 for an early metal's d and 0.7 for a metal's p."}, "notes": ["Our DFT code projects the states on free atoms' orbitals, made orthogonal by Löwdin's method, and our own script averages over energy, so counts and shares are approximate.", "A shell's centre is the mean energy of the middle 80% of its filled states, over all its element's atoms, and its marks are the means around their 10% and 90% points. Its count includes its share of the bonds, so a formally empty shell has one too.", "Energies are from the Fermi level, and states are counted down to −12 eV. A shell may have gaps between its marks, so its centre is a mean and needn't be a level. Weight in a distant band can pull a mark far out, and the centre too.", "Densities of states are of both spins, and are converged to about 5%, except beside narrow peaks and in dips. Those at the Fermi level are averaged over about 0.1 eV, so beside a steep edge they take in its tail.", "The rest of the states lies in shells that aren't named, such as most elements' outer s, or in no orbital, as between the atoms. Most metals' empty p shells aren't projected on, so their neighbours' counts and shares take in part of that weight.", "These states are calculated without spin–orbit coupling, which would split Ir 5d.", "The remaining notes are on the crystal's structure and ground state.", "r²SCAN puts the magnetic metals Cr, Fe and Co too low in energy beside many of their compounds, so one that has been made can seem unstable, most of all where that element is among its competing phases.", "r²SCAN can give a metal moments that are too large, or that the real one lacks, and can choose the wrong order."], "structure": {"cell": {"a": 5.372, "b": 3.787, "c": 8.059, "beta": 90.38}, "sites": [["Fe", "2e", 0.1287, 0.25, 0.2506], ["Ru", "2e", 0.1222, 0.25, 0.5813], ["Ru", "2e", 0.6237, 0.25, 0.92], ["Ir", "2e", 0.1233, 0.25, 0.9152], ["Ir", "2e", 0.6255, 0.25, 0.2481], ["Ir", "2e", 0.6308, 0.25, 0.5838]], "relaxed_in": "r²SCAN", "starting_structure": "a calculated one from the Alexandria database"}, "values": {"filled_shells": {"Fe 3d": {"electrons_per_atom": 6.5, "centre_eV": -3.38, "lower_mark_eV": -5.6, "upper_mark_eV": -0.9}, "Ru 4d": {"electrons_per_atom": 7.2, "centre_eV": -3.26, "lower_mark_eV": -6.2, "upper_mark_eV": -0.7}, "Ir 5d": {"electrons_per_atom": 7.9, "centre_eV": -3.78, "lower_mark_eV": -6.4, "upper_mark_eV": -1.0}}, "states_at_the_fermi_level_per_eV_per_atom": 0.94, "mean_states_per_eV_per_atom_in_ranges_from_the_fermi_level": {"−1.5 to 0 eV": 1.0, "−0.3 to 0 eV": 0.92, "0 to 0.3 eV": 0.9, "0 to 1.5 eV": 1.12}, "shares_at_the_fermi_level_percent": {"Ir 5d": 41, "Ru 4d": 39, "Fe 3d": 13, "the rest": 7}, "states_at_the_fermi_level_per_eV_per_atom_of_its_element": {"Fe 3d": 0.74, "Ru 4d": 1.11, "Ir 5d": 0.77}}, "ground_state": {"method": "r²SCAN", "program": "our DFT code", "energy_above_hull_meV_per_atom": 77, "magnetic_order": "antiferromagnetic"}, "notes_on_the_results": {"notes": ["Within 1.5 eV of the Fermi level the density of states, per eV and atom and averaged over about 0.1 eV, is highest (1.50) at +1.35 eV. Within 1.5 eV of the Fermi level it is lowest (0.89) at −0.25 eV."]}, "run_times": {"this_property": ["Our DFT code, r²SCAN single point with density of states (24 atoms, 180 k-points, 816-point k-mesh for the density of states, spin-polarised): 11 min on 16 vCPUs (Intel Xeon)."]}}